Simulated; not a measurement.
{"reaction": "[ScCl(H₂O)₅]²⁺ + Cl⁻ ⇌ [ScCl₂(H₂O)₅]⁺", "what": "Binding of Cl⁻, to give Sc(III) with 2 × chloride, at a net charge of +1", "ligand": {"name": "chloride", "as_a_neutral_molecule": "HCl", "SMILES_without_its_movable_protons,_and_with_its_donors_numbered": "[Cl-:1]"}, "about": "An equilibrium in water at 25 °C and infinite dilution, of the sort that decides what wet etches, cleans and polishes dissolve and keep in solution. A complex here has one central atom, and is given in its lowest form found, with whatever number of bound waters that has. Ions and ligands are crossed to fill series, so many of these species would really precipitate, polymerise or react further, or form too slowly to be seen, and none of that is considered.", "series": ["Binding of Cl⁻, to give M(III) with 2 × chloride, at a net charge of +1", "Binding of L, with a charge of −1, to give Sc(III) with 2 × L, at a net charge of +1", "Binding of Cl⁻, to give Sc(III) with n × chloride, at a net charge of +3 − n"], "method": {"solvent": "There are two models of the water, both inside a continuum. The fuller one gives each solute 12 explicit outer waters, beyond any that are bound to its centre. The other has no outer waters. The continuum has no hydrogen bonds, and hydrates small or highly charged ions too weakly, so without outer waters a reaction that neutralises charge is often too favourable by many powers of ten.", "structures": "The learned potential OrbMol-v2, with a cheap continuum and corrections from DFT, searched the number of bound waters, the donors, the protons' places, the shape and the conformation. The lowest forms were then relaxed in B3LYP-D4 by PySCF, in C-PCM water with SMD's radii, with def2-SVP on H to F, def2-TZVP on heavier atoms (less the main groups' f functions), and diffuse functions on N, chalcogens and halogens. They were ranked by their free energy in ωB97M-V, the main method, less 8 kJ/mol for each bound water, which is our estimate of its gain from outer waters. The lowest was given outer waters, as were any close second and any likely form with one or two more bound waters, which may last only among outer ones. The lowest of those was then taken, by that method and the potential's vibrations, or by DFT's own where those were in doubt. It's used in every method. The model with no outer waters uses the form from which that cluster was begun, which needn't be its own lowest. Except under its clusters, a species is described below as it is with no outer waters.", "outer_waters": "The learned potential searched about 250 arrangements of the outer waters on that form, and B3LYP-D4 relaxed the whole of the likeliest cluster in which the solute keeps its protons and ligands. Its vibrations are from one-sided differences of DFT's forces, less the potential's estimate of their anharmonic error. A solute X has the chemical potential of X(H₂O)₁₂, less that of (H₂O)₁₂ at a twelfth of the liquid's concentration. One minimum so stands for the liquid's many arrangements. Bound waters may come off as it relaxes, which leaves more than 12 outer ones, and those further ones are subtracted at water's own chemical potential. The solute's conformation isn't searched again among the waters, so it may keep an inner hydrogen bond that they would really open. A free ligand, or an ion with only water's ligands, usually has the mean of two or three independent searches. Any CCSD(T) value with outer waters is ωB97M-V's, plus what CCSD(T) changes in the reaction without them, in which each proton is for this counted as H₃O⁺ less H₂O. There is none if a species has another form among the waters.", "free_energies": "All methods share the terms for nuclear motion: a rigid rotor with B3LYP-D4's unscaled harmonic vibrations, from differences of its forces, with Grimme's free-rotor entropy for modes under about 100 cm⁻¹. Small imaginary wavenumbers, which waters' nearly free turns often give, count as real. The terms include the spin's multiplicity and the symmetry number, which for a complex and its clusters is that of its donors on the nearest ideal polyhedron, halved if it's chiral and its ligand isn't. A linear complex has the whole molecule's, if that is larger. Other forms, conformers and orbital degeneracy aren't counted. Solutes are at 1 mol/L, and water is the pure liquid.", "energies": "Final energies are single points by PySCF, in the def2-TZVPD basis with density fitting, in SMD's continuum of water at 25 °C, with SMD18's radii for Br and I and at least 2 Å for each metal. Elements past Kr have def2's scalar-relativistic core potentials, and there is no other relativity, no spin–orbit coupling and no counterpoise correction. The second continuum is C-PCM, with 1.2 times the van der Waals radii (1.32 Å for H, and at least 2.4 Å for metals) and no surface tensions. The values in a vacuum are on the same structures. There most ions with two or more negative charges don't bind their last electrons, which only the basis holds in. CCSD(T) is a composite estimate of its basis limit in a vacuum, with ωB97M-V's solvation energy added: Hartree–Fock in quadruple zeta, MP2's correlation extrapolated from triple and quadruple zeta (both by PySCF), and Psi4's DLPNO-CCSD(T) less its local MP2 in triple zeta, with its normal cut-offs, but for a tight one on pairs and looser ones on triples. The bases are jun-cc-pV(n+d)Z for H, B to F and Al to Cl, cc-pwCVnZ for the d block, and aug-cc-pwCVnZ less its highest diffuse shell for the heavier p block, with core potentials from Cu on. The d block's outer cores and the heavier p block's d shells are correlated, and other cores are frozen. On 14 small reactions of ours, the local approximation was 0.014 eV (0.6% of their mean size) from canonical CCSD(T) on average, and at most 0.04 eV (3%), and bound every complex a little too weakly.", "water": "With outer waters, a water molecule's chemical potential is the step from (H₂O)₁₂ to (H₂O)₁₃, by the means of about 16 searches of each. Without them, it's that of one molecule in the continuum, at 55.34 mol/L.", "properties": "Charges, spins and Wiberg's bond orders are of ωB97M-V's orbitals in SMD, in intrinsic atomic orbitals that are built on the free atoms' Hartree–Fock orbitals. The frontier levels are that calculation's too, where the lowest empty one is often a diffuse state, and the dipole is about the centre of mass.", "tests": "Of 464 species that were searched again with twice the starts, 13 came out over 14 kJ/mol lower with outer waters, which is 2.5 powers of ten in a constant, and 13 as much higher. The largest fall was 25 kJ/mol. Of 925 searches of outer waters on ions that had several, 1 ended over 25 kJ/mol above their middle one, or the lower of two. Such a stray is left out, but wouldn't be noticed in a complex with a ligand, which nearly always has only one. In 189 reactions with no outer waters, ωB97M-V/def2-QZVPPD was 2.9 kJ/mol from the main method on average (4.2% of their free energies' mean size). In 189 reactions with no outer waters, ωB97M-V by Psi4 was 0.9 kJ/mol from the main method on average (1.3% of their free energies' mean size).", "runs": "The runs below include those on rival forms, whose warnings needn't apply to the forms that are used."}, "results": [{"model": "with 12 outer waters", "equation": "[ScCl(H₂O)₅]²⁺ + Cl⁻ ⇌ [ScCl₂(H₂O)₅]⁺", "known_error": "Against 553 binding constants that were measured, or follow from measured constants, ωB97M-V's values with 12 outer waters were 2.5 powers of ten off on average (50% of their mean size), with a mean error of +1.8. The other methods' average misses were: PBE0-D3(BJ) 3.3, r²SCAN-D4 2.9, CCSD(T) 2.5 (on 131). Between like-charged cases that differ only in the ion or the ligand, the 2741 changes were off by 67% of their measured mean size, and 92% of the 1754 of a power of ten or more had the right sign. Within one oxidation state, the 2708 changes were off by 67% of their measured mean size, and 92% of the 1736 of a power of ten or more had the right sign. The check of ωB97M-V, whose marks were 2 powers of ten, 50% and 85%, was missed. For the 270 with a ligand that we class, like this one, as binding by one donor, the mean error was +0.3, with a standard deviation of 1.9. For the 137 with this case's charges, the mean error was +1.3, with a standard deviation of 2.0. For the 7 with this ion, the mean error was +0.7, with a standard deviation of 2.4. For the 39 with this ligand, the mean error was −1.0, with a standard deviation of 2.0.", "scatter": "Independent searches of one solute's outer waters scatter by about 6 kJ/mol, which here is a standard deviation of about 1.5 in the value.", "log₁₀ K of binding": {"ωB97M-V": -0.4, "PBE0-D3(BJ)": -2.4, "r²SCAN-D4": -1.3, "CCSD(T)": 0.5}, "agreement": "The 4 methods differ in sign, and span 2.9. They share the structures and the model of the water, whose errors aren't in that spread."}, {"model": "with no outer waters", "equation": "[ScCl(H₂O)₅]²⁺ + Cl⁻ ⇌ [ScCl₂(H₂O)₅]⁺", "known_error": "Against 553 binding constants that were measured, or follow from measured constants, ωB97M-V's values with no outer waters were 9.3 powers of ten off on average (185% of their mean size), with a mean error of +9.3. The other methods' average misses were: PBE0-D3(BJ) 10.0, r²SCAN-D4 10.1, LC-ωPBE-D3(BJ) 10.4, CCSD(T) 9.1 (on 188). Between like-charged cases that differ only in the ion or the ligand, the 2741 changes were off by 121% of their measured mean size, and 93% of the 1754 of a power of ten or more had the right sign. Within one oxidation state, the 2708 changes were off by 120% of their measured mean size, and 93% of the 1736 of a power of ten or more had the right sign. The check of ωB97M-V, whose marks were 2 powers of ten, 50% and 85%, was missed. For the 270 with a ligand that we class, like this one, as binding by one donor, the mean error was +6.9, with a standard deviation of 5.1. For the 137 with this case's charges, the mean error was +7.7, with a standard deviation of 4.2. For the 7 with this ion, the mean error was +13.3, with a standard deviation of 3.9. For the 39 with this ligand, the mean error was +8.3, with a standard deviation of 4.2.", "log₁₀ K of binding": {"ωB97M-V": 5.1, "PBE0-D3(BJ)": 4.9, "r²SCAN-D4": 6.4, "LC-ωPBE-D3(BJ)": 4.4, "CCSD(T)": 6.0}, "agreement": "The 5 methods agree in sign, and span 2.0, or 39% of ωB97M-V's value. They share the structures and the model of the water, whose errors aren't in that spread.", "in_another_continuum": {"ωB97M-V in C-PCM": 5.9}}], "free_energy's_parts_kJ_per_mol": {"ωB97M-V energy in a vacuum": -881.3, "ωB97M-V SMD solvation": 809.8, "B3LYP-D4 nuclear motion, with spin and symmetry": 42.6, "total with no outer waters": -28.9, "ωB97M-V change to the model with outer waters": 31.2, "total with 12 outer waters": 2.3}, "species": [{"species": "[ScCl(H₂O)₅]²⁺", "spin": "singlet", "coordination_number": 6, "shape": "octahedral", "opposite_each_other": ["Cl and H₂O", "H₂O and H₂O", "H₂O and H₂O"], "bonds_to_the_centre": [{"donor": "Cl", "B3LYP-D4_lengths_Å": [2.382], "ωB97M-V_bond_orders": [0.85]}, {"donor": "H₂O", "B3LYP-D4_lengths_Å": [2.133, 2.134, 2.149, 2.151, 2.166], "ωB97M-V_bond_orders": [0.4, 0.4, 0.38, 0.37, 0.34]}], "ωB97M-V_charges_e": {"Sc": 1.39, "Cl": -0.48, "H₂O, on average": 0.22}, "most_positive_proton": {"on": "O", "ωB97M-V_charge_e": 0.452, "B3LYP-D4_bond_length_Å": 0.971}, "ωB97M-V_levels_eV": {"highest filled": -10.854, "lowest empty": 0.29}, "ωB97M-V_dipole_D": 17.03, "ωB97M-V_SMD_solvation_energy_kJ_per_mol": -980.6, "CCSD_T1_diagnostic": 0.0134, "B3LYP-D4_zero_point_energy_kJ_per_mol": 316.5, "symmetry_number": 4, "searched": {"relaxations by the learned potential": 264, "constitutions ranked by DFT": 10, "forms that DFT began to relax": 6}, "other_forms": [{"form": "[ScCl(H₂O)₆]²⁺", "spin": "singlet", "shape": "pentagonal bipyramidal", "donors": {"Cl": 1, "H₂O": 6}, "free_energy_above_it_with_no_outer_waters_kJ_per_mol": {"ωB97M-V": 11.0, "PBE0-D3(BJ)": 16.1, "r²SCAN-D4": 7.6, "LC-ωPBE-D3(BJ)": 18.3}}, {"form": "[ScCl(H₂O)₇]²⁺", "spin": "singlet", "shape": "square antiprismatic", "donors": {"Cl": 1, "H₂O": 7}, "free_energy_above_it_with_no_outer_waters_kJ_per_mol": {"ωB97M-V": 19.2, "PBE0-D3(BJ)": 29.2, "r²SCAN-D4": 15.1, "LC-ωPBE-D3(BJ)": 33.0}}], "forms_compared_with_outer_waters": {"about": "Each is from its own search, and as DFT left it. Their free energies are by ωB97M-V and B3LYP-D4's vibrations, since the learned potential's were in doubt here.", "forms": [{"form": "[ScCl(H₂O)₅]²⁺", "spin": "singlet", "shape": "octahedral", "donors": {"Cl": 1, "H₂O": 5}, "free_energy_kJ_per_mol": 0}, {"form": "[ScCl(H₂O)₇]²⁺", "spin": "singlet", "shape": "square antiprismatic", "donors": {"Cl": 1, "H₂O": 7}, "free_energy_kJ_per_mol": 8}]}, "its_clusters_with_outer_waters": [{"hydrogen_bonds_given_to_the_outer_waters": 9, "hydrogen_bonds_taken_from_them": 1, "ωB97M-V_charge_on_them_e": 0.76, "B3LYP-D4_bonds_to_the_centre_Å": {"Cl": [2.417], "H₂O": [2.095, 2.134, 2.135, 2.15, 2.234]}, "ωB97M-V_chemical_potential_less_that_with_no_outer_waters_kJ_per_mol": -33.3}]}, {"species": "Cl⁻", "spin": "singlet", "ωB97M-V_most_negative_donor's_charge_e": -1.0, "ωB97M-V_levels_eV": {"highest filled": -8.9, "lowest empty": 2.17}, "ωB97M-V_dipole_D": 0.0, "ωB97M-V_SMD_solvation_energy_kJ_per_mol": -269.7, "CCSD_T1_diagnostic": 0.0066, "B3LYP-D4_zero_point_energy_kJ_per_mol": 0.0, "symmetry_number": 1, "its_clusters_with_outer_waters": [{"hydrogen_bonds_given_to_the_outer_waters": 0, "hydrogen_bonds_taken_from_them": 4, "ωB97M-V_charge_on_them_e": -0.25, "ωB97M-V_chemical_potential_less_that_with_no_outer_waters_kJ_per_mol": -32.2}, {"hydrogen_bonds_given_to_the_outer_waters": 0, "hydrogen_bonds_taken_from_them": 4, "ωB97M-V_charge_on_them_e": -0.27, "ωB97M-V_chemical_potential_less_that_with_no_outer_waters_kJ_per_mol": -30.5}, {"hydrogen_bonds_given_to_the_outer_waters": 0, "hydrogen_bonds_taken_from_them": 4, "ωB97M-V_charge_on_them_e": -0.26, "ωB97M-V_chemical_potential_less_that_with_no_outer_waters_kJ_per_mol": -31.9}]}, {"species": "[ScCl₂(H₂O)₅]⁺", "spin": "singlet", "coordination_number": 7, "shape": "pentagonal bipyramidal", "opposite_each_other": ["Cl and H₂O"], "bonds_to_the_centre": [{"donor": "Cl", "B3LYP-D4_lengths_Å": [2.413, 2.529], "ωB97M-V_bond_orders": [0.79, 0.64]}, {"donor": "H₂O", "B3LYP-D4_lengths_Å": [2.198, 2.213, 2.233, 2.277, 2.305], "ωB97M-V_bond_orders": [0.32, 0.34, 0.33, 0.29, 0.27]}], "ωB97M-V_charges_e": {"Sc": 1.23, "Cl, on average": -0.55, "H₂O, on average": 0.17}, "most_positive_proton": {"on": "O", "ωB97M-V_charge_e": 0.443, "B3LYP-D4_bond_length_Å": 0.971}, "ωB97M-V_levels_eV": {"highest filled": -10.056, "lowest empty": 0.365}, "ωB97M-V_dipole_D": 20.58, "ωB97M-V_SMD_solvation_energy_kJ_per_mol": -440.5, "CCSD_T1_diagnostic": 0.0133, "B3LYP-D4_zero_point_energy_kJ_per_mol": 328.8, "symmetry_number": 1, "searched": {"relaxations by the learned potential": 264, "constitutions ranked by DFT": 18, "forms that DFT began to relax": 6}, "other_forms": [{"form": "[ScCl₂(H₂O)₄]⁺", "spin": "singlet", "shape": "octahedral", "donors": {"Cl": 2, "H₂O": 4}, "free_energy_above_it_with_no_outer_waters_kJ_per_mol": {"ωB97M-V": -16.0, "PBE0-D3(BJ)": -21.6, "r²SCAN-D4": -15.0, "LC-ωPBE-D3(BJ)": -22.9}}], "B3LYP-D4_harmonic_wavenumbers_cm⁻¹": "40 65 93 104 124 136 145 152 165 175 183 194 205 213 238 242 257 264 278 304 310 327 332 351 359 372 391 424 509 550 556 589 648 1525 1560 1568 1572 1618 3725 3742 3744 3746 3756 3809 3821 3821 3830 3837", "B3LYP-D4_atoms_Å": "Sc 0.000 0.000 0.000; Cl -2.041 1.146 0.585; Cl -1.156 -1.980 -1.068; O 0.049 -1.631 1.524; O 0.889 2.088 -0.406; O 0.927 0.745 1.942; O -0.070 0.473 -2.161; O 2.048 -0.642 -0.473; H 1.129 1.692 2.002; H 0.495 1.174 -2.524; H 2.505 -0.296 -1.257; H 1.843 2.192 -0.255; H 0.796 -1.762 2.131; H 2.712 -0.699 0.233; H 0.514 0.513 2.790; H 0.468 2.859 0.008; H -0.177 -0.215 -2.837; H -0.194 -2.505 1.174", "forms_compared_with_outer_waters": {"about": "Each is from its own search, and as DFT left it. Their free energies are by ωB97M-V and the learned potential's vibrations, and are unsure by about 10 kJ/mol. ", "forms": [{"form": "[ScCl₂(H₂O)₅]⁺", "spin": "singlet", "shape": "pentagonal bipyramidal", "donors": {"Cl": 2, "H₂O": 5}, "free_energy_kJ_per_mol": 0}, {"form": "[ScCl₂(H₂O)₄]⁺", "spin": "singlet", "shape": "octahedral", "donors": {"Cl": 2, "H₂O": 4}, "free_energy_kJ_per_mol": 2}]}, "its_clusters_with_outer_waters": [{"hydrogen_bonds_given_to_the_outer_waters": 9, "hydrogen_bonds_taken_from_them": 4, "ωB97M-V_charge_on_them_e": 0.52, "B3LYP-D4_bonds_to_the_centre_Å": {"Cl": [2.523, 2.653], "H₂O": [2.135, 2.187, 2.189, 2.224, 2.274]}, "ωB97M-V_chemical_potential_less_that_with_no_outer_waters_kJ_per_mol": -33.7}], "the_first_cluster's_B3LYP-D4_atoms_Å": "Sc 0.000 0.000 0.000; Cl -2.265 0.743 0.825; Cl -1.141 -2.108 -1.136; O 0.311 -1.739 1.290; O 0.794 2.063 -0.244; O 0.743 0.713 2.027; O -0.531 0.733 -1.994; O 1.919 -0.523 -0.775; H 0.608 1.674 2.232; H 0.111 1.305 -2.491; H 2.472 0.139 -1.267; H 1.674 2.319 0.125; H 0.903 -1.895 2.081; H 2.554 -1.062 -0.223; H 0.499 0.261 2.863; H 0.167 2.800 -0.065; H -1.058 0.241 -2.666; H 0.071 -2.596 0.906; O 3.727 -1.763 0.742; H 3.351 -2.510 1.232; H 3.752 -1.015 1.391; O 1.741 -2.102 3.495; H 1.192 -1.488 4.029; H 2.586 -1.638 3.380; O -1.205 3.782 0.500; H -1.882 3.078 0.530; H -1.609 4.533 0.039; O 0.141 3.237 2.830; H -0.300 3.662 2.061; H 0.802 3.869 3.152; O 3.432 1.387 -1.946; H 4.305 1.158 -2.300; H 3.588 1.905 -1.120; O 3.377 2.572 0.498; H 3.585 1.916 1.209; H 3.707 3.430 0.803; O 3.504 0.492 2.240; H 3.738 0.532 3.198; H 2.521 0.524 2.209; O 1.257 2.130 -3.459; H 2.096 1.957 -2.971; H 1.135 3.091 -3.419; O -1.850 1.581 3.951; H -1.205 2.289 3.735; H -2.093 1.238 3.067; O 0.124 -0.160 4.687; H -0.675 0.405 4.519; H 0.696 0.383 5.251; O -2.070 -0.715 -3.765; H -1.925 -1.454 -3.139; H -1.596 -0.972 -4.571; O 4.143 0.531 4.918; H 3.863 -0.292 5.350; H 3.685 1.230 5.412"}], "run_times": ["a search by a learned potential (OrbMol-v2, with a cheap continuum), with single points by B3LYP-D4 in C-PCM water in PySCF, 3 runs (3 to 26 atoms): 18 to 333 s each on 8 vCPUs (AMD EPYC, Intel Xeon).", "relaxation of the likeliest forms by B3LYP-D4 in C-PCM water, in PySCF, 2 runs (24 to 26 atoms): 534 to 616 s each on 8 vCPUs (AMD EPYC, Intel Xeon).", "a search by a learned potential (OrbMol-v2, with a cheap continuum), with single points and forces by B3LYP-D4 in C-PCM water in PySCF, 2 runs (23 to 24 atoms): 258 to 277 s each on 8 vCPUs (AMD EPYC).", "relaxation of the likeliest forms by B3LYP-D4 in C-PCM water, in PySCF (3 atoms): 17 s on 4 vCPUs (AMD EPYC).", "vibrations by B3LYP-D4 in C-PCM water, in PySCF (3 atoms): 5 s on 4 vCPUs (AMD EPYC).", "def2-TZVPD single points in PySCF, in four functionals in SMD water, and in ωB97M-V also in C-PCM and a vacuum, 9 runs (1 to 23 atoms): 9 to 820 s each on 4 vCPUs (AMD EPYC).", "vibrations by B3LYP-D4 in C-PCM water, in PySCF, 5 runs (15 to 23 atoms): 222 to 457 s each on 16 vCPUs (AMD EPYC, Intel Xeon).", "a search of outer waters by a learned potential (OrbMol-v2, with a cheap continuum), 7 runs (37 to 59 atoms): 419 to 1,049 s each on 32 vCPUs (AMD EPYC, Intel Xeon).", "relaxation with outer waters by B3LYP-D4 in C-PCM water, in PySCF, 7 runs (37 to 59 atoms): 310 to 1,281 s each on 16 vCPUs (AMD EPYC, Intel Xeon).", "def2-TZVPD single points in PySCF, in three functionals in SMD water, 2 runs (51 to 53 atoms): 1,045 to 1,401 s each on 16 vCPUs (AMD EPYC, Intel Xeon).", "def2-TZVPD single points in PySCF, in three functionals in SMD water, 2 runs (54 to 59 atoms): 722 to 832 s each on 32 vCPUs (AMD EPYC, Intel Xeon).", "vibrations with outer waters by B3LYP-D4 in C-PCM water, in PySCF, 10 runs (37 to 59 atoms): 642 to 2,603 s each on 32 vCPUs (AMD EPYC, Intel Xeon).", "single point by B3LYP-D4 in C-PCM water, in PySCF (1 atoms): 11 s on 4 vCPUs (AMD EPYC).", "def2-TZVPD single points in PySCF, in three functionals in SMD water, 3 runs (37 atoms): 535 to 639 s each on 8 vCPUs (AMD EPYC, Intel Xeon).", "a search for forms with more bound waters by a learned potential (OrbMol-v2, with a cheap continuum), with single points by B3LYP-D4 in C-PCM water in PySCF (21 atoms): 57 s on 8 vCPUs (AMD EPYC)."]}